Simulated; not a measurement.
{"formula": "Li2MgPt2Si2", "space_group": "R-3m", "property": "orbital make-up of the electronic states", "method": {"name": "r²SCAN, with Löwdin's projections of the states", "program": "our DFT code", "known_error": "In our tests on 61 crystals, our DFT code and VASP agreed within 0.05 eV on a centre and 1 point on a share nine times in ten, but another choice of orbitals often changes a share by 10 to 60% of itself, and typically moves a centre by 0.1 eV, or by 0.3 for an early metal's d and 0.7 for a metal's p."}, "notes": ["Our DFT code projects the states on free atoms' orbitals, made orthogonal by Löwdin's method, and our own script averages over energy, so counts and shares are approximate.", "A shell's centre is the mean energy of the middle 80% of its filled states, over all its element's atoms, and its marks are the means around their 10% and 90% points. Its count includes its share of the bonds, so a formally empty shell has one too.", "Energies are from the Fermi level, and states are counted down to −12 eV, or −17 for Si 3p. A shell may have gaps between its marks, so its centre is a mean and needn't be a level. Weight in a distant band can pull a mark far out, and the centre too.", "Densities of states are of both spins, and are converged to about 5%, except beside narrow peaks and in dips. Those at the Fermi level are averaged over about 0.1 eV, so beside a steep edge they take in its tail.", "The rest of the states lies in shells that aren't named, such as most elements' outer s, or in no orbital, as between the atoms. Most metals' empty p shells aren't projected on, so their neighbours' counts and shares take in part of that weight.", "These states are calculated without spin–orbit coupling, which would split Pt 5d."], "structure": {"cell": {"a": 4.179, "c": 20.975}, "sites": [["Li", "6c", 0, 0, 0.1374], ["Mg", "3a", 0, 0, 0], ["Pt", "6c", 0, 0, 0.2661], ["Si", "6c", 0, 0, 0.4065]], "relaxed_in": "r²SCAN", "starting_structure": "a calculated one from the Alexandria database"}, "values": {"filled_shells": {"Pt 5d": {"electrons_per_atom": 9.2, "centre_eV": -3.98, "lower_mark_eV": -5.8, "upper_mark_eV": -2.2}, "Si 3p": {"electrons_per_atom": 3.3, "centre_eV": -3.58, "lower_mark_eV": -6.2, "upper_mark_eV": -0.5}}, "states_at_the_fermi_level_per_eV_per_atom": 0.26, "mean_states_per_eV_per_atom_in_ranges_from_the_fermi_level": {"−1.5 to 0 eV": 0.35, "−0.3 to 0 eV": 0.33, "0 to 0.3 eV": 0.22, "0 to 1.5 eV": 0.2}, "shares_at_the_fermi_level_percent": {"Si 3p": 54, "Pt 5d": 22, "the rest": 24}, "states_at_the_fermi_level_per_eV_per_atom_of_its_element": {"Pt 5d": 0.2, "Si 3p": 0.49}}, "ground_state": {"method": "r²SCAN", "program": "our DFT code", "energy_above_hull_meV_per_atom": 11, "magnetic_order": "none"}, "notes_on_the_results": {"notes": ["Within 1.5 eV of the Fermi level the density of states, per eV and atom and averaged over about 0.1 eV, is highest (0.39) at −0.55 eV. Within 1.5 eV of the Fermi level it is lowest (0.14) at +0.65 eV."]}, "run_times": {"this_property": ["Our DFT code, r²SCAN single point with density of states (7 atoms, 10×10×10 k-mesh, 18×18×18 k-mesh for the density of states): 23 s on 16 vCPUs (Intel Xeon)."]}}